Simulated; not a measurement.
{"formula": "C28H28O2P2", "space_group": "P-1", "property": "orbital make-up of the electronic states", "method": {"name": "r²SCAN+rVV10, with Löwdin's projections of the states", "program": "our DFT code", "known_error": "In our tests on 61 crystals, our DFT code and VASP agreed within 0.05 eV on a centre and 1 point on a share nine times in ten, but another choice of orbitals often changes a share by 10 to 60% of itself, and typically moves a centre by 0.1 eV, or by 0.3 for an early metal's d and 0.7 for a metal's p."}, "notes": ["Our DFT code projects the states on free atoms' orbitals, made orthogonal by Löwdin's method, and our own script averages over energy, so counts and shares are approximate.", "A shell's centre is the mean energy of the middle 80% of its filled states, over all its element's atoms, and its marks are the means around their 10% and 90% points. Its count includes its share of the bonds, so a formally empty shell has one too.", "What a shell has below the lowest energy that is counted, as in the 2s bands of N, O and F, is left out, so its count can be short.", "Energies are from the valence-band top, and states are counted down to −12 eV. A shell may have gaps between its marks, so its centre is a mean and needn't be a level. Weight in a distant band can pull a mark far out, and the centre too.", "The shares of the highest filled and the lowest empty state are means over any states that are degenerate with them. Those within 0.3 eV can differ, since a flatter band nearby can outweigh that state.", "The rest of the states lies in shells that aren't named, such as most elements' outer s, or in no orbital, as between the atoms.", "The remaining notes are on the crystal's structure and ground state.", "In a crystal of molecules, the gap in r²SCAN+rVV10 was typically 35 to 45% narrower than by G₀W₀ in our tests."], "structure": {"cell": {"a": 5.741, "b": 8.686, "c": 12.201, "alpha": 100.1, "beta": 103.27, "gamma": 104.79}, "sites": [["C", "2i", 0.0263, 0.2645, 0.1308], ["C", "2i", 0.0461, 0.4478, 0.4581], ["C", "2i", 0.0646, 0.6968, 0.9732], ["C", "2i", 0.079, 0.1854, 0.7473], ["C", "2i", 0.0925, 0.7352, 0.5659], ["C", "2i", 0.1382, 0.8049, 0.8104], ["C", "2i", 0.166, 0.0664, 0.6912], ["C", "2i", 0.1916, 0.3511, 0.7575], ["C", "2i", 0.3221, 0.7296, 0.02], ["C", "2i", 0.3681, 0.1153, 0.6461], ["C", "2i", 0.3967, 0.8361, 0.8568], ["C", "2i", 0.3885, 0.3989, 0.7095], ["C", "2i", 0.4768, 0.2812, 0.6544], ["C", "2i", 0.4871, 0.7996, 0.9618], ["H", "2i", 0.0187, 0.4857, 0.3763], ["H", "2i", 0.0492, 0.7798, 0.4873], ["H", "2i", 0.0659, 0.3589, 0.9827], ["H", "2i", 0.0799, 0.8531, 0.2189], ["H", "2i", 0.1241, 0.4433, 0.8011], ["H", "2i", 0.2257, 0.2872, 0.1675], ["H", "2i", 0.2486, 0.4705, 0.493], ["H", "2i", 0.2968, 0.7587, 0.5953], ["H", "2i", 0.3121, 0.1711, -0.0001], ["H", "2i", 0.395, 0.7018, 0.1019], ["H", "2i", 0.372, 0.6823, 0.3839], ["H", "2i", 0.441, 0.0251, 0.6041], ["H", "2i", 0.4698, 0.5275, 0.7128], ["H", "2i", 0.5269, 0.8894, 0.8115], ["P", "2i", -0.0018, 0.1468, 0.3236], ["O", "2i", 0.2753, 0.1789, 0.3444]], "relaxed_in": "r²SCAN+rVV10", "starting_structure": "a measured one from the Crystallography Open Database"}, "values": {"filled_shells": {"C 2p": {"electrons_per_atom": 3.0, "centre_eV": -3.84, "lower_mark_eV": -8.6, "upper_mark_eV": -0.4}, "H 1s": {"electrons_per_atom": 0.7, "centre_eV": -4.82, "lower_mark_eV": -9.1, "upper_mark_eV": -2.1}, "P 3p": {"electrons_per_atom": 1.9, "centre_eV": -4.47, "lower_mark_eV": -9.3, "upper_mark_eV": -2.0}, "O 2p": {"electrons_per_atom": 5.0, "centre_eV": -1.44, "lower_mark_eV": -4.2, "upper_mark_eV": -0.2}}, "shares_within_0.3_eV_of_the_valence_band_top_percent": {"C 2p": 76, "O 2p": 20, "H 1s": 1, "the rest": 2}, "shares_within_0.3_eV_of_the_conduction_band_bottom_percent": {"C 2p": 87, "P 3p": 3, "H 1s": 1, "O 2p": 1, "the rest": 9}, "shares_of_the_highest_filled_state_percent": {"C 2p": 80, "O 2p": 17, "H 1s": 1, "the rest": 2}, "shares_of_the_lowest_empty_state_percent": {"C 2p": 87, "P 3p": 3, "O 2p": 1, "H 1s": 1, "the rest": 9}}, "ground_state": {"method": "r²SCAN+rVV10", "program": "our DFT code", "energy_above_hull_meV_per_atom": 129, "magnetic_order": "none"}, "notes_on_the_results": {"notes": ["The remaining notes are on the crystal's structure and ground state.", "Its volume ends 6% smaller than in the measured structure from which it began. The calculation leaves out thermal and zero-point expansion."]}, "run_times": {"this_property": ["Our DFT code, r²SCAN+rVV10 single point with density of states (60 atoms, 45 k-points, 385-point k-mesh for the density of states): 2.0 min on 16 vCPUs (AMD EPYC)."]}}